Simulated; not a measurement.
{"formula": "Zr6C5", "space_group": "C2/m", "property": "orbital make-up of the electronic states", "method": {"name": "r²SCAN, with Löwdin's projections of the states", "program": "our DFT code", "known_error": "In our tests on 61 crystals, our DFT code and VASP agreed within 0.05 eV on a centre and 1 point on a share nine times in ten, but another choice of orbitals often changes a share by 10 to 60% of itself, and typically moves a centre by 0.1 eV, or by 0.3 for an early metal's d and 0.7 for a metal's p."}, "notes": ["Our DFT code projects the states on free atoms' orbitals, made orthogonal by Löwdin's method, and our own script averages over energy, so counts and shares are approximate.", "A shell's centre is the mean energy of the middle 80% of its filled states, over all its element's atoms, and its marks are the means around their 10% and 90% points. Its count includes its share of the bonds, so a formally empty shell has one too.", "Energies are from the Fermi level, and states are counted down to −17 eV. A shell may have gaps between its marks, so its centre is a mean and needn't be a level. Weight in a distant band can pull a mark far out, and the centre too.", "Densities of states are of both spins, and are converged to about 5%, except beside narrow peaks and in dips. Those at the Fermi level are averaged over about 0.1 eV, so beside a steep edge they take in its tail.", "The rest of the states lies in shells that aren't named, such as most elements' outer s, or in no orbital, as between the atoms. Most metals' empty p shells aren't projected on, so their neighbours' counts and shares take in part of that weight."], "structure": {"cell": {"a": 5.786, "b": 10.001, "c": 5.786, "beta": 109.57}, "sites": [["Zr", "4i", 0.2385, 0, 0.7621], ["Zr", "8j", 0.2404, 0.1742, 0.2459], ["C", "2a", 0, 0, 0], ["C", "4g", 0, 0.3314, 0], ["C", "4h", 0, 0.1667, 0.5]], "relaxed_in": "r²SCAN", "starting_structure": "a calculated one from the Alexandria database"}, "values": {"filled_shells": {"Zr 4d": {"electrons_per_atom": 2.8, "centre_eV": null, "lower_mark_eV": null, "upper_mark_eV": -0.8}, "C 2p": {"electrons_per_atom": 3.3, "centre_eV": -2.84, "lower_mark_eV": -4.4, "upper_mark_eV": -1.7}}, "states_at_the_fermi_level_per_eV_per_atom": 0.23, "mean_states_per_eV_per_atom_in_ranges_from_the_fermi_level": {"−1.5 to 0 eV": 0.28, "−0.3 to 0 eV": 0.22, "0 to 0.3 eV": 0.27, "0 to 1.5 eV": 0.28}, "shares_at_the_fermi_level_percent": {"Zr 4d": 78, "C 2p": 18, "the rest": 5}, "states_at_the_fermi_level_per_eV_per_atom_of_its_element": {"Zr 4d": 0.33, "C 2p": 0.09}}, "ground_state": {"method": "r²SCAN", "program": "our DFT code", "energy_above_hull_meV_per_atom": 0, "magnetic_order": "none"}, "notes_on_the_results": {"notes": ["Part of Zr 4d lies far down, among the s bands, which pull its lower mark down to −8.4 eV, and can pull its centre too, which comes out at −2.96 eV, so neither is given as a value.", "Within 1.5 eV of the Fermi level the density of states, per eV and atom and averaged over about 0.1 eV, is highest (0.58) at −0.80 eV. It stays above half of that from −0.97 to −0.58 eV. Within 1.5 eV of the Fermi level it is lowest (0.11) at −1.25 eV."]}, "run_times": {"this_property": ["Our DFT code, r²SCAN single point with density of states (11 atoms, 448 k-points, 2,352-point k-mesh for the density of states): 29 s on 16 vCPUs (AMD EPYC)."]}}